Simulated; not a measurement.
{"formula": "BiB3O6", "space_group": "Pca2_1", "property": "point defect", "of": {"defect": "interstitial O"}, "method": {"name": "r²SCAN supercell at one k-point, searched from several starting structures in PBEsol, relaxed in VASP, given its energies by single points in our DFT code, corrected for its size, and set against HSE06's band edges", "program": "VASP 6.6.1 for the supercells' structures, with our DFT code for their energies, our DFT code for the band edges and the permittivity, and pydefect 0.10.1 for the correction", "known_error": "This sort of defect wasn't checked systematically, but donors' levels deeper than 0.1 eV were 0.4 eV from measured ones on average, and anion vacancies' 0.6 eV; formation energies were 0.5 eV off for Schottky and Frenkel pairs, nearly all in halides, and a like calculation of neutral oxygen vacancies was 0.8 eV off. All those tests but the oxygen vacancies' had VASP's energies for the supercells, and not our DFT code's. The cells weren't relaxed again in our DFT code, which would usually change the energies only slightly. A capture's relaxation and emission peak are more sensitive to that."}, "notes": ["Charges from +2 to −2 were calculated, in a supercell of 160 atoms whose images lie 8.9 Å apart. There, at one mean-value k-point, away from Γ, VASP relaxed 16 defect structures with PBEsol, and then, with r²SCAN, the best at each charge that the defect held. A relaxation stops, often at its first step in the second functional, once it is predicted to gain under 4 meV more in the first or 8 meV in the second, and that gain is counted. One that runs out of steps may have up to 50 meV left. The size correction (after Kumagai and Oba) uses a static permittivity of 16 to 27 by axis.", "O₂ is taken as no richer than at 1000 K and 1 bar, and all else is at 0 K.", "The remaining notes are on the crystal's structure and ground state.", "With spin–orbit coupling a gap in r²SCAN is usually too narrow, so it needn't be nearer the real one than the gap without."], "caution": "Some of these results are doubtful; see the notes after them.", "values": {"host_band_gap_eV": 5.37, "stable_charges": [2, 0, -1, -2], "transition_levels": [{"charges": "+2/0", "above_valence_band_eV": 1.52, "below_conduction_band_eV": 3.85}, {"charges": "0/-1", "above_valence_band_eV": 3.39, "below_conduction_band_eV": 1.98}, {"charges": "-1/-2", "above_valence_band_eV": 3.58, "below_conduction_band_eV": 1.79}], "formation_energy_with_fermi_level_at_valence_band_top_eV": {"+2": 1.12, "+1": 2.82, "0": 4.17, "-1": 7.55, "-2": 11.13}, "formation_energy_with_fermi_level_in_mid_gap_eV": 4.17, "growth_for_these_energies": {"favours_the_defect": "most", "chemical_potentials_from_elements_at_0_K_eV": {"O": -1.1}, "in_equilibrium_with": ["O₂ gas at 1000 K and 1 bar"]}, "opposite_growth": {"chemical_potentials_from_elements_at_0_K_eV": {"O": -2.66}, "in_equilibrium_with": ["elemental Bi", "solid B₂O₃ from the Materials Project"], "adds_to_formation_energy_eV": 1.56}, "unpaired_electrons": {"+2": 0, "0": 0, "-1": 1, "-2": 0}, "capture_of_a_carrier": {"charge_before": -1, "captures": "hole", "zero_phonon_line_eV": 3.39, "relaxation_energy_eV": null, "mean_phonon_energy_meV": null, "huang_rhys_factor": null, "classical_barrier_to_nonradiative_capture_eV": null, "emission_peak_if_radiative_eV": null, "emission_width_at_300_K_eV": null}}, "structure": {"cell": {"a": 18.464, "b": 4.461, "c": 4.288}, "sites": [["Bi", "4a", 0.1622, 0.1548, 0], ["B", "4a", 0.0016, 0.8245, 0.0808], ["B", "4a", 0.0723, 0.6717, 0.5529], ["B", "4a", 0.2128, 0.634, 0.5298], ["O", "4a", 0.0181, 0.8722, 0.7263], ["O", "4a", 0.0602, 0.3617, 0.628], ["O", "4a", 0.0679, 0.7365, 0.2231], ["O", "4a", 0.1458, 0.7572, 0.6621], ["O", "4a", 0.2116, 0.3093, 0.5374], ["O", "4a", 0.2244, 0.7466, 0.2114]], "relaxed_in": "r²SCAN", "starting_structure": "a calculated one from the Materials Project"}, "ground_state": {"method": "r²SCAN", "program": "our DFT code", "energy_above_hull_meV_per_atom": 0, "magnetic_order": "none"}, "notes_on_the_results": {"notes": ["Aligned by the mean electrostatic potential, HSE06's valence-band top lies 0.68 eV below r²SCAN's, and its conduction-band bottom 0.25 eV above r²SCAN's, whose gap is 4.45 eV with the supercell's settings. These values leave out spin–orbit coupling, which narrows the ground state's gap by 1.05 eV. Unless it is said below, a deep level stays put while those edges move, so its depth changes by that edge's shift.", "The formation energies and levels are from single points in our DFT code with r²SCAN, at the same k-point, on the structures that VASP relaxed: the perfect cell's and the defect's at charges of +2, +1, 0, −1 and −2. The elements' energies are our DFT code's too, as the chemical potentials are. The structures, the spins, the orbitals that decide which states count and the relaxation that follows a capture are VASP's. So are r²SCAN's own gap and band edges above, and the energy by which the perfect crystal traps a carrier, which therefore compares only roughly with the energies here.", "The level (+2/0) takes more than one electron at once (negative U), and there the charge +1 lies 0.18 eV higher.", "At a charge of −2, it has 1 Bi at 1.93 Å and 3 O at 2.30 to 2.33 Å. At a charge of −1, with one unpaired electron and 70% of the atoms' spin on one O, it has 3 O at 2.04 to 2.35 Å, 1 Bi at 2.07 Å and 3 B at 2.41 to 2.44 Å. At a charge of 0, it has 1 O at 1.41 Å. At a charge of +2, it has 2 O at 1.43 Å, and one Bi atom has moved 0.8 Å away from it.", "From its element at 0 K, whatever else that would form, it costs 1.10 eV less.", "At a charge of −1 the defect can capture a hole from the valence-band top, which frees 3.39 eV. The energy that the atoms then give to phonons is uncertain, since before they move the captured carrier may lie partly in a band, so it isn't given, and nor is what follows from it. Any error in HSE06's gap passes into these energies. The hole is taken from its band's edge, though by this method it first traps itself in this crystal, by 0.62 eV, which would lower the zero-phonon line by as much.", "The charge −1 is stable by only 0.10 eV, which is within this method's error, so it may not be stable at all. Each charge's spin was chosen at a k-point that splits degenerate levels, and in PBEsol unless another came close there, so a higher one may be the true one. Only its likeliest places were calculated, so a lower one may have been missed. Only the nearest neighbours are listed, so longer bonds may be left out. In such a compound of Bi, HSE06's gap may be too wide as well as too narrow, and the levels' depths err with it. The edges' error also passes into the formation energies of charged states, and of those with a shallow or localised carrier.", "The remaining notes are on the crystal's structure and ground state.", "Without spin–orbit coupling, a wide gap in r²SCAN of an oxide of Bi is typically within about 10% of the measured edge of absorption."]}, "run_times": {"this_property": ["Our DFT code, r²SCAN single point, 7 runs: from 19 s (40 atoms, 30 k-points) to 80 s (161 atoms, 1 k-point, spin-polarised, charged cell) on 4 vCPUs, summing to 6.6 min.", "Our DFT code, HSE06 single point with band energies (40 atoms, 18 k-points, bands at 5 k-points): 3.0 min on 16 vCPUs (AMD EPYC).", "Our DFT code, r²SCAN single point with band energies (40 atoms, 50 k-points, bands at 4 k-points): 15 s on 16 vCPUs (AMD EPYC).", "Our DFT code, r²SCAN DFPT Γ-point phonons, permittivity and Born charges with their ground state (40 atoms, 30 k-points, further k-points of its own for the field's response): 2.3 min on 16 vCPUs (AMD EPYC).", "pydefect, finite-size charge corrections, 16 runs: 2 to 4 s each on 4 vCPUs (AMD EPYC), summing to 53 s.", "Its runs, timed or not, include those on the perfect crystal, and any on an element, but not those behind its hull of competing phases."]}}